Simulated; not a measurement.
{"material": "amorphous Al₇₄Ge₁₄Si₁₂ oxide", "family": "silicate glasses and oxynitrides", "design": {"base": "Al", "second": "Ge", "second_percent": 14, "third": "Si", "third_percent": 12, "fourth": null, "fourth_percent": 0, "nitrogen": 0}, "nominal_atomic_percent": {"Al": 28.14, "Ge": 5.32, "O": 61.98, "Si": 4.56}, "method": "The learned potential PET-MAD-S 1.6 cooled 6 melts of about 100 atoms (starting temperature 2900 to 3300 K) at 64 to 74 K/ps, with its pressure corrected to DFT's, to 45% of their starting temperature, and then to 300 K in a few ps. r²SCAN+rVV10 then relaxed each glass's atoms and volume at 0 K. Springs kept the hot anions from pairing. So fast a quench leaves more disorder than a real glass has, and the composition may really crystallise or unmix. VASP then calculated the cells in r²SCAN+rVV10 at one k-point, without spin. A cell counts as relaxed if no force is over 0.15 eV/Å. A learned potential proposes how the ions follow a strain or a field, and directions in which it slides are pinned. That can leave one cell's modulus a fifth too high. The moduli are Voigt's averages, an upper bound. Neighbours are counted within 1.32 times the cation's usual distance to its three nearest anions, and their means are over the cations. The mean bond length averages each kind of bond's median. The formation energy is from the elements' crystals and molecules, whose runs had their own cutoff and k-meshes, with no correction. The electrons' responses are plain r²SCAN's. The spectrum is of independent electrons on a finer mesh, with the empty bands raised by HSE06's shift. Tauc's line is fitted where α is 30,000 to 200,000 per cm, and no gap is given where it ends well below the cells' lowest transitions. The index is at 633 nm, from ε∞ in a finite field, with that spectrum's dispersion.", "check_against_measurements": {"summary": "Against measurements on dense films and bulk glasses of oxides and oxynitrides, this method's mean error, and its root-mean-square error in a change, were: density 1% low and 5% (45 cases); Young's modulus 18% low and 21% (29 cases); index 1% high and 3% (34 cases); dielectric constant κ 3% low and 37% (76 cases); Tauc gap 13% low and 23% (31 cases, and 1 with no value). Over amorphous materials of all sorts, they were 1% high and 2% for 50 bond lengths, and 1% high and 13% for 53 coordination numbers. No formation energy or thermal conductivity was compared.", "properties": {"density": {"bar": "met", "least_change_taken_as_resolved": "12%"}, "Young's modulus": {"bar": "missed, with an error in a change of 21% (23% among films), against a bar of 11% and 64% for predicting no change", "least_change_taken_as_resolved": "26%"}, "refractive index": {"bar": "missed, with an error in a change of 4.1% among films, against a bar of 3.5% and 19% for predicting no change", "least_change_taken_as_resolved": "7%"}, "dielectric constant κ": {"bar": "missed, with an error in a change of 37% (45% among films), against a bar of 15% and 90% for predicting no change", "least_change_taken_as_resolved": "57%"}, "Tauc gap": {"bar": "missed, with an error in a change of 23%, against a bar of 9% and 39% for predicting no change", "least_change_taken_as_resolved": "26%"}, "mean bond length": {"bar": "missed, with an error in a change of 2.7% among films, against a bar of 2% and 22% for predicting no change", "least_change_taken_as_resolved": "4%"}, "mean coordination number": {"bar": "missed, with an error in a change of 13% (15% among films), against a bar of 10% and 69% for predicting no change", "least_change_taken_as_resolved": "17%"}}}, "density_g_per_cm3": {"mean": 3.393, "standard_error": 0.019, "cells": 6}, "youngs_modulus_gpa": {"mean": 141.428, "standard_error": 3.943, "cells": 5}, "refractive_index": {"mean": 1.684, "standard_error": 0.005, "cells": 4}, "static_dielectric_constant": {"mean": 8.364, "standard_error": 0.316, "cells": 4}, "tauc_gap_ev": {"mean": 4.952, "standard_error": 0.101, "cells": 4}, "mean_coordination": {"mean": 4.59, "standard_error": 0.043, "cells": 6}, "mean_bond_length_angstrom": {"mean": 1.798, "standard_error": 0.003, "cells": 6}, "formation_energy_ev_per_atom": {"mean": -2.936, "standard_error": 0.005, "cells": 6}, "reuss_lower_bound_on_youngs_modulus_gpa": 133.133, "neighbours": {"Al": {"O": {"number": 4.72, "median_distance_angstrom": 1.823}}, "Ge": {"O": {"number": 4.375, "median_distance_angstrom": 1.789}}, "O": {"Al": {"number": 2.143, "median_distance_angstrom": 1.823}, "Ge": {"number": 0.378, "median_distance_angstrom": 1.789}, "Si": {"number": 0.295, "median_distance_angstrom": 1.628}}, "Si": {"O": {"number": 4.037, "median_distance_angstrom": 1.628}}}, "spectrum": {"note": "Near and below the gap it includes the defect states that so fast a quench leaves.", "photon_energy_ev": [4.0, 4.5, 5.0, 5.5, 6.0, 6.5, 7.0, 7.5, 8.0], "epsilon_2": [0.0, 0.0, 0.012, 0.039, 0.133, 0.297, 0.454, 0.632, 0.815]}, "notes_on_the_results": {"remarks": ["Cell 2 gave no elastic constants. They came out unstable, which this method's noise can cause.", "HSE06's highest filled and lowest empty levels at Γ, which may be a defect's, lie 5.31, 4.87, 4.90, 4.59 eV apart in the cells. It puts the six levels on each side of the gap 1.28 eV further apart, on average, than r²SCAN does.", "Tauc's line is fitted to the cells' mean r²SCAN spectrum of independent electrons, raised by that much, where α is 30,000 to 200,000 cm⁻¹. α first reaches 10,000 cm⁻¹ at 5.70 eV and 100,000 cm⁻¹ at 7.20 eV.", "The cells' own indices are 1.670, 1.686, 1.692, 1.686, and those cells' mean density is 3.388 g/cm³."]}, "run_times": ["melt and quench on the learned potential PET-MAD-S 1.6 (with VASP's single points, to correct its pressure), 6 runs (97 to 100 atoms): 5,281 to 7,344 s each on 4 vCPUs (AMD EPYC).", "r²SCAN+rVV10 relaxation in VASP, 6 runs (97 to 100 atoms): 295 to 597 s each on 16 vCPUs (AMD EPYC, Intel Xeon).", "r²SCAN response to a field in VASP, 4 runs (97 to 100 atoms): 605 to 1,453 s each on 16 vCPUs (AMD EPYC, Intel Xeon).", "r²SCAN+rVV10 force constants in VASP, 4 runs (97 to 100 atoms): 597 to 959 s each on 16 vCPUs (AMD EPYC, Intel Xeon).", "r²SCAN+rVV10 elastic constants in VASP, 5 runs (97 to 100 atoms): 965 to 1,771 s each on 16 vCPUs (AMD EPYC, Intel Xeon).", "HSE06 levels in VASP, 4 runs (97 to 100 atoms): 75 to 179 s each on 16 vCPUs (AMD EPYC, Intel Xeon).", "r²SCAN optical spectrum in VASP, 4 runs (97 to 100 atoms): 336 to 679 s each on 16 vCPUs (AMD EPYC, Intel Xeon).", "r²SCAN+rVV10 elastic constants in VASP, with no result: 1,125 s on 16 vCPUs (Intel Xeon)."]}